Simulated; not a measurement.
{"formula": "Cs2NaHoCl6", "space_group": "Fm-3m", "property": "lattice thermal conductivity", "of": {"temperature_K": 300}, "method": {"name": "the phonons' Boltzmann equation with three-phonon, four-phonon and isotope scattering, and wave-like tunnelling between branches, on forces from r²SCAN+rVV10", "program": "Our DFT code, phono3py 4.13 and FourPhonon 1.3, with our own scripts for the force constants", "known_error": "In our tests near 300 K, some in PBEsol, crystals that were too anharmonic for this method or had imaginary modes came out at 0.3 to 4 times the measured value."}, "notes": ["The crystal is taken as perfectly ordered, and any mixing of its elements on one kind of site, as in a solid solution, would usually lower the conductivity, and greatly if their masses differ widely.", "Wavevectors q are in the reciprocal axes of the conventional cell.", "Our tests of these vibrations against measurement had no crystal with a partly filled 4f shell in the core.", "The remaining notes are on the crystal's structure and ground state.", "Ho is calculated as trivalent, with its 4f electrons held in the core, so their moment and levels are left out. Its PAW file is pslibrary's, regenerated with an added f projector that was set by agreement with VASP.", "The gap in r²SCAN+rVV10 is usually too narrow, but the 4f levels that are left out, above all Pr's and Tb's, can really lie inside a wide gap, and make the real one narrower still."], "caution": "Some of these results are doubtful; see the notes after them.", "values": {"conductivity_W_per_m_K": null}, "structure": {"cell": {"a": 10.611}, "sites": [["Cs", "8c", 0.25, 0.25, 0.25], ["Na", "4a", 0, 0, 0], ["Ho", "4b", 0.5, 0.5, 0.5], ["Cl", "24e", 0.2548, 0, 0]], "relaxed_in": "r²SCAN+rVV10", "starting_structure": "a calculated one from the Materials Project"}, "ground_state": {"method": "r²SCAN+rVV10", "program": "our DFT code", "energy_above_hull_meV_per_atom": 0, "magnetic_order_without_4f_moments": "none"}, "notes_on_the_results": {"notes": ["The conductivity isn't settled, since at 300 K the calculated widths of its phonons are on average 12.9% of their frequencies, and we trust this perturbation theory only up to 8%. Without four-phonon scattering, whose calculated rates are unsure once they are so high, the mean width would be 6.9%. The fitted force constants give no imaginary phonon.", "The solution itself came to 0.44 W/(m K), as a mean over directions. That and the figures below may be far off, and count as no values. In our tests, crystals that were too anharmonic mostly came out at 0.4 to 0.9 times their measured conductivities, but CuI at 4 times. The force constants were fitted to the forces in 52 randomly displaced supercells, with Born charges found by perturbation theory in our DFT code with r²SCAN.", "The heat capacity is 1.33 MJ/(m³ K). In displacements as large as classical thermal motion's, the cubic forces are 26% of the harmonic ones. The strongest bonds set that figure, which says little of a loosely held atom. Over all the modes, most of which carry little heat, the phonons' widths are on average 12.9% of their frequencies, and would be 6.9% without four-phonon scattering. Four-phonon collisions make 30% of the scattering of those that carry the heat.", "Half of the heat is carried by phonons below 29 cm⁻¹, and nine tenths below 173, in a spectrum that reaches 305 and whose widest gap runs from 191 to 240. Half is carried by free paths of over 5.3 nm, in modes that hold 0.88% of the heat capacity. Half is carried by phonons that are faster than 1.6 km/s, and half by those that live longer than 3.5 ps. These medians follow whichever modes still carry the heat, so more scattering can raise them.", "By frequency, in steps of 20 cm⁻¹ from zero, the shares of the heat are 25, 42, 11, 7, 1, 2, 2, 0, 4 and 4%, with 3% above 200. By branch, counted from the lowest at each wavevector, the first 6 carry 21, 23, 22, 2, 1 and 2%, and the other 24 together 28%.", "These are the 8 modes with the largest shares of the heat on this mesh of 729 wavevectors, each with its number of equivalent wavevectors, its frequency, speed and lifetime, and their joint share: branch 3 at q = (1/9, 1/9, 1/9), ×8, 19 cm⁻¹, 3.1 km/s, 11 ps, 10.0%; branch 3 at q = (2/9, 0, 0), ×6, 24 cm⁻¹, 3.0 km/s, 14 ps, 8.6%; branch 1 at q = (1/9, 1/9, 1/9), ×8, 13 cm⁻¹, 2.0 km/s, 13 ps, 5.0%; branch 2 at q = (1/9, 1/9, 1/9), ×8, 13 cm⁻¹, 2.0 km/s, 13 ps, 5.0%; branch 2 at q = (1/3, 1/9, 1/9), ×24, 22 cm⁻¹, 1.8 km/s, 5.6 ps, 3.6%; branch 2 at q = (2/9, 2/9, 0), ×12, 21 cm⁻¹, 1.8 km/s, 9.2 ps, 3.4%; branch 1 at q = (1/3, 1/9, 1/9), ×24, 21 cm⁻¹, 1.6 km/s, 4.9 ps, 2.8%; branch 3 at q = (2/9, 2/9, 0), ×12, 31 cm⁻¹, 2.6 km/s, 2.5 ps, 2.0%. The modes nearest Γ also stand for the longer waves that the mesh misses, so their shares, and those of the lowest frequencies, depend on the mesh. The four-phonon rates are sampled at random, so the lifetime and share of a mode that is scattered mostly that way can be far off.", "It would be 51% higher without four-phonon scattering, the same with one isotope of each element, and the same by relaxation times, which treat every collision as resisting the flow. Tunnelling between modes gives 34% of it, or 0.15 W/(m K), which is left out of the shares of the heat above. Our own correction for the longest sound waves, which phono3py's mesh samples poorly, gives 10% of the conductivity. In grains of 100 nm, whose walls scatter every phonon, it is 0.40 W/(m K), or 91% as much. That includes 0.15 W/(m K) of tunnelling, which was calculated again with the walls' scattering added to the modes' widths. Of the heat in those grains, tunnelling aside, half is carried below 31 cm⁻¹ and nine tenths below 176, and the lowest three branches carry 63%. Tunnelling isn't calculated again for the mean values without four-phonon scattering and with one isotope of each element, but is held at 0.15 W/(m K).", "By the fitted force constants, the lowest optical mode at Γ is 27 cm⁻¹, with 100% of its kinetic energy on Cl; and the lowest mode of the waves that double the cell, at X, is 31 cm⁻¹, moving the atoms mostly across the wavevector, with 100% of its kinetic energy on Cl. Under 40 cm⁻¹ the fit can be off by tens of cm⁻¹, and can hide a weak instability. A mode can be low because its atoms are heavy, so these shares needn't show which atom is held most loosely.", "At 300 K its phonons are strongly damped. Heat then also shifts their frequencies, which is left out, and can change the value by a third or more. The 4f levels of Ho, which scatter phonons and hold heat in a real crystal, are left out.", "A separate calculation of its harmonic spectrum, by frozen waves, found no imaginary mode at its own wavevectors."]}, "run_times": {"this_property": ["Drawing of randomly displaced supercells: 1 s on 4 vCPUs (Intel Xeon).", "Our DFT code, r²SCAN+rVV10 single point, 38 runs: from 14 s (40 atoms, 2 k-points) to 31 s (50 atoms, 2 k-points) on 4 vCPUs (AMD EPYC), summing to 13 min.", "Our DFT code, r²SCAN+rVV10 single point, 18 runs: from 7 s (40 atoms, 4 k-points) to 17 s (50 atoms, 2×2×2 k-mesh) on 16 vCPUs (AMD EPYC), summing to 3.2 min.", "Our DFT code, r²SCAN DFPT permittivity and Born charges with their ground state (10 atoms, 3×3×3 k-mesh, 4×4×4 k-mesh for the field's response in a reduced basis, 10×10×10 k-mesh for the sum of the electric susceptibility): 2.6 min on 4 vCPUs (AMD EPYC).", "phono3py and FourPhonon, phonon Boltzmann transport with three-phonon scattering and randomly sampled four-phonon processes, after a fit of force constants to given forces (10 atoms, 729 three-phonon q-points): 50 s on 16 vCPUs (AMD EPYC).", "Together these used 2.1 vCPU-hours."]}}